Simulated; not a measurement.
{"formula": "Tl2TeI6", "space_group": "P2_1/c", "property": "the gap and the moments in a hybrid functional", "method": {"name": "a hybrid functional, starting from the crystal as relaxed in r²SCAN+rVV10", "program": "dft", "settings": {"hybrid": "PBE0"}, "run_in": "PBE0", "as_run": ["The DFT code calculated the crystal as relaxed in r²SCAN+rVV10, with no atom moved, in PBE0, which has 25% exact exchange at every range, with the rest of exchange and correlation from PBE."], "in_general": "Bands and any moments are made self-consistent in the hybrid from the ground state's magnetic order, with atoms held and without spin–orbit coupling. The less a crystal screens, the more exact exchange it needs. In our tests against 125 nonmagnetic solids' measured gaps, HSE06 was mostly nearer where PBE0 gave under 5 eV, which averaged 0.5 too wide. PBE0 was nearer above. Beyond 6.5 eV both fell short. The DFT code gives the levels and the moments, and our own scripts find the band edges among them.", "caveats": ["Spin–orbit coupling, which is left out, may narrow this gap. In our tests on 202 insulators with thallium, pooled over methods from PBE and r²SCAN to hybrids and G₀W₀, it took 0.15 eV off the gap in the median, and up to 1.0."]}, "notes": ["The DFT code calculated the crystal as relaxed in r²SCAN+rVV10, with no atom moved, in PBE0, which has 25% exact exchange at every range, with the rest of exchange and correlation from PBE."], "values": {"band_gap_by_PBE0_in_eV": 2.68}, "structure": {"cell": {"a": 7.682, "b": 8.34, "c": 13.541, "beta": 123.75}, "sites": [["Tl", "4e", 0.2903, 0.096, 0.753], ["Te", "2a", 0, 0, 0], ["I", "4e", 0.1619, 0.0061, 0.2553], ["I", "4e", 0.2266, 0.6947, 0.0394], ["I", "4e", 0.3616, 0.1917, 0.0443]], "relaxed_in": "r²SCAN+rVV10", "starting_structure": "a measured one from the Crystallography Open Database"}, "notes_on_the_results": {"notes": ["Band gap (PBE0): 2.68 eV, indirect, from a point near k = (0.08, 0.19, −0.26) to the zone-boundary point k = (0.5, 0, 0). The least direct gap is 2.79 eV, at the zone-boundary point k = (0.5, 0, 0). Spin–orbit coupling, which is left out, may narrow this gap. In our tests on 202 insulators with thallium, pooled over methods from PBE and r²SCAN to hybrids and G₀W₀, it took 0.15 eV off the gap in the median, and up to 1.0. r²SCAN+rVV10's own gap is 1.67 eV, and its least direct gap is 1.78 eV. Here k is in the reciprocal axes of the conventional cell."]}, "run_times": {"this_calculation": ["PBE0 single point with band energies (18 atoms, 18 k-points, bands at 8 k-points): 64 s on 32 vCPUs (AMD EPYC)."]}}